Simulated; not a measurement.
{"formula": "Zn2Sn2As3N", "space_group": "C2", "property": "Seebeck coefficient against doping and temperature", "of": {"carriers": "electrons"}, "method": {"name": "Boltzmann equation at a constant relaxation time, on r²SCAN's bands with spin–orbit coupling", "program": "The DFT code and BoltzTraP2 26.3.1", "known_error": "In our tests on six undoped semimetals at 300 K, it had the wrong sign in four, and missed the measured coefficients by 9 to 177 μV/K. In later tests with the DFT code on ScAs and WSi₂, whose bands overlap by over 1 eV, it had the right signs, and missed their small coefficients by up to 7 μV/K. In our tests on 18 doped crystals with gaps under 1 eV in r²SCAN, it missed 76 measured coefficients by 24 μV/K in the median, and nine in ten by under 100."}, "notes": ["BoltzTraP2 interpolated the bands from 616 k-points that symmetry leaves distinct, and misses further points near the edges by about 2 meV.", "The undoped values hang on the gap, and the coefficient above all on the assumption that electrons and holes have the same relaxation time.", "Each mass is that of one parabolic band with as many electrons and the same conductivity or Seebeck coefficient. Those are of the electrons alone, and count the undoped crystal's own among them.", "The values without an axis are for grains of all orientations side by side. In so low a symmetry the axes are the conductivity's principal ones, which are found anew at each doping and temperature.", "While one sign of carrier conducts, the coefficient depends on how the relaxation time changes with energy, and not on its length. The second set of values has scattering in proportion to the density of states, which in doped crystals missed measurements by more, nearly always falling short, and sometimes had the wrong sign.", "Doping only moves the Fermi level in the static crystal's bands, which is crude at 10²¹ per cm³. Phonon drag and polarons are left out, and whether the crystal can be so doped or so heated isn't calculated."], "caution": "Some of these results are doubtful; see the notes after them.", "values": {"net_doping_per_cm3": [1e+18, 1e+19, 1e+20, 1e+21], "seebeck_coefficient_microvolt_per_K": {"300 K": [-79, -44, null, null], "600 K": [-53, -82, null, null], "900 K": [-54, -86, -108, null]}, "seebeck_coefficient_with_scattering_by_density_of_states_microvolt_per_K": {"300 K": [-70, -1, null, null], "600 K": [-51, -15, null, null], "900 K": [-37, -22, 25, null]}, "seebeck_coefficient_by_axis_microvolt_per_K": {"best conducting": {"300 K": [-66, -39, null, null], "600 K": [-31, -71, null, null], "900 K": [-32, -68, -102, null]}, "second": {"300 K": [-90, -47, null, null], "600 K": [-66, -88, null, null], "900 K": [-60, -93, -112, null]}, "third": {"300 K": [-108, -52, null, null], "600 K": [-103, -100, null, null], "900 K": [-103, -121, -115, null]}}, "conductivity_over_relaxation_time_1e18_per_ohm_m_s": {"300 K": [0.73, 2.9, null, null], "600 K": [1.8, 2.9, null, null], "900 K": [3.2, 3.8, 13, null]}, "conductivity_over_relaxation_time_by_axis_1e18_per_ohm_m_s": {"best conducting": {"300 K": [1.3, 4.7, null, null], "600 K": [3.0, 4.6, null, null], "900 K": [5.2, 5.9, 19, null]}, "second": {"300 K": [0.56, 2.4, null, null], "600 K": [1.4, 2.4, null, null], "900 K": [2.6, 3.1, 12, null]}, "third": {"300 K": [0.36, 1.7, null, null], "600 K": [0.92, 1.7, null, null], "900 K": [1.9, 2.3, 9.6, null]}}, "undoped_seebeck_coefficient_microvolt_per_K": {"300 K": -51, "600 K": -44, "900 K": -49}, "undoped_seebeck_coefficient_with_scattering_by_density_of_states_microvolt_per_K": {"300 K": -93, "600 K": -56, "900 K": -39}, "undoped_seebeck_coefficient_by_axis_microvolt_per_K": {"best conducting": {"300 K": -25, "600 K": -21, "900 K": -28}, "second": {"300 K": -77, "600 K": -58, "900 K": -55}, "third": {"300 K": -111, "600 K": -100, "900 K": -100}}, "undoped_conductivity_over_relaxation_time_1e18_per_ohm_m_s": {"300 K": 0.58, "600 K": 1.7, "900 K": 3.2}, "undoped_conductivity_over_relaxation_time_by_axis_1e18_per_ohm_m_s": {"best conducting": {"300 K": 1.1, "600 K": 2.9, "900 K": 5.1}, "second": {"300 K": 0.43, "600 K": 1.3, "900 K": 2.6}, "third": {"300 K": 0.26, "600 K": 0.86, "900 K": 1.8}}, "undoped_carriers_of_each_sign_per_cm3": {"300 K": 1e+18, "600 K": 4.3e+18, "900 K": 1.1e+19}, "fermi_level_above_the_conduction_band_bottom_eV": {"300 K": [0.06, 0.22, null, null], "600 K": [0.12, 0.2, null, null], "900 K": [0.17, 0.22, 0.48, null]}, "conductivity_mass_in_electron_masses": {"300 K": [0.062, 0.097, null, null], "600 K": [0.087, 0.11, null, null], "900 K": [0.12, 0.13, 0.21, null]}, "seebeck_mass_in_electron_masses": {"300 K": [0.057, 0.069, null, null], "600 K": [0.067, 0.079, null, null], "900 K": [0.1, 0.11, 0.29, null]}, "highest_power_factor_over_relaxation_time_1e10_W_per_m_K2_s": {"300 K": 2.2, "600 K": 7.9, "900 K": 16}, "doping_at_that_power_factor_per_cm3": {"300 K": 8e+19, "600 K": 9e+19, "900 K": 1e+20}, "seebeck_coefficient_at_that_power_factor_microvolt_per_K": {"300 K": -43, "600 K": -78, "900 K": -106}, "gap_of_these_bands_eV": 0.01}, "structure": {"cell": {"a": 12.356, "b": 5.621, "c": 5.576, "beta": 116.45}, "sites": [["Zn", "4c", 0.1066, 0, 0.8103], ["Sn", "4c", 0.1169, 0.4271, 0.3949], ["As", "2a", 0, 0.7284, 0], ["As", "4c", 0.2488, 0.7098, 0.7829], ["N", "2b", 0, 0.2142, 0.5]], "relaxed_in": "r²SCAN", "starting_structure": "a calculated one from the Open Quantum Materials Database"}, "ground_state": {"method": "r²SCAN", "program": "dft", "energy_above_hull_meV_per_atom": 92, "magnetic_order": "none"}, "notes_on_the_results": {"notes": ["The undoped crystal's own electrons and holes change the coefficient by 10 μV/K or more up to 10¹⁸ per cm³ at 300 K, up to 10¹⁹ at 600 K and up to 10¹⁹ at 900 K, and the second set's often at heavier doping and lower temperature too. Those values hang on the gap, and on giving electrons and holes the same relaxation time. r²SCAN usually makes a gap too narrow. HSE06 gives these bands a gap of 0.27 eV.", "The bands have a gap of 0.01 eV, against a gap or overlap of under 0.05 eV without spin–orbit coupling. A narrow gap or an overlap can change much with the method, and these results with it.", "Within 0.3 eV of their bottom, the conduction bands have minima at Γ (one valley).", "If the real crystal has a gap, even HSE06 may leave it too narrow or closed, since the structure was relaxed without one, which can move the bonds that set it.", "A null Seebeck coefficient at one doping is where the Fermi level would lie over 0.5 eV beyond the gap, which wasn't calculated.", "The highest power factor is sought among the dopings of 10¹⁷ to 10²¹ per cm³ that give the coefficient the carriers' own sign, and leave the Fermi level within 0.5 eV of the gap. At 300, 600 and 900 K it is still rising at one of those limits. At 300 and 600 K its coefficient is under 100 μV/K in size, so the carriers' own conduction of heat would leave a poor thermoelectric.", "The remaining notes are on the crystal's structure and ground state.", "The ground state's bands, in r²SCAN, touch or overlap only slightly, and that functional can close a real gap."]}, "run_times": {"this_property": ["r²SCAN+SOC single point with band energies, 4 runs (8 atoms, 336 k-points): from 37 s (bands at 65 k-points) to 65 s (bands at 263 k-points) on 16 vCPUs (AMD EPYC), summing to 3.4 min.", "BoltzTraP2, band interpolation and Boltzmann transport (8 atoms, 8 bands, 616 irreducible k-points): 28 s on 4 vCPUs (Intel Xeon).", "BoltzTraP2, band interpolation and search for valleys (8 atoms, 8 bands, 616 irreducible k-points): 25 s on 4 vCPUs (Intel Xeon).", "Together these used 58 vCPU-minutes."]}}